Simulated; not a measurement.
{"formula": "KVO2(SO4)", "space_group": "P2_12_12_1", "property": "lattice thermal conductivity", "of": {"temperature_K": 300}, "method": {"name": "the phonons' Boltzmann equation with three-phonon, four-phonon and isotope scattering, and wave-like tunnelling between branches, on forces from r²SCAN", "program": "The DFT code, and phono3py 4.13, with our own scripts for the force constants, the four-phonon rates and the isotopes' scattering", "known_error": "In our test of r²SCAN near 300 K on 44 crystals that are bonded in three dimensions, it lay typically 13% above single crystals' measured values and 50% above polycrystals', and one in ten was off by a factor of 2. Our first tests had four-phonon rates from the quartic constants alone. With this record's method, on r²SCAN's or r²SCAN+rVV10's forces from the DFT code, 68 crystals' conductivities near 300 K lay a median of 12% above their measured values, and missed them by a factor of 1.3 on average. Most of those have no molecular ion."}, "notes": ["The crystal is taken as perfectly ordered, and any mixing of its elements on one kind of site, as in a solid solution, would usually lower the conductivity, and greatly if their masses differ widely.", "The conductivity is a mean over directions, for the perfect lattice as it is at 0 K, whether or not that survives to this temperature.", "The force constants were fitted to the forces in 70 randomly displaced supercells, with Born charges found by perturbation theory with r²SCAN.", "The strongest bonds set the cubic forces' share, which says little of a loosely held atom.", "The carriers' medians are weighted by the heat that each mode carries, and that of the free path needn't be the product of the other two. These medians follow whichever modes still carry the heat, so more scattering can raise them.", "The carriers' speed along a direction is only its part that way, and the figures that name no direction are of the mean.", "Branches are counted from the lowest at each wavevector.", "The phonons' mesh has 135 wavevectors, and a listed mode's share of the heat is that of all its equivalent wavevectors together. The modes nearest Γ also stand for the longer waves that the mesh misses, so their shares, and those of the lowest frequencies, depend on the mesh.", "Tunnelling between branches is in the conductivity, and is left out of the shares of the heat and of the medians.", "An element's sites are numbered in the order in which the structure lists them.", "Wavevectors q are in the reciprocal axes of the conventional cell.", "The remaining notes are on the crystal's structure and ground state.", "In our tests on thirteen oxides of pentavalent V, the gap in r²SCAN was from 13% narrower than the measured one to 30% wider, and more often wider."], "structure": {"cell": {"a": 5.437, "b": 8.322, "c": 11.09}, "sites": [["K", "4a", 0.0286, 0.1911, 0.1388], ["V", "4a", 0.034, 0.6545, 0.9382], ["S", "4a", 0.0343, 0.0509, 0.7892], ["O", "4a", 0.0103, 0.9897, 0.4935], ["O", "4a", 0.0124, 0.1484, 0.8964], ["O", "4a", 0.1138, 0.8869, 0.8105], ["O", "4a", 0.1639, 0.2895, 0.49], ["O", "4a", 0.2, 0.5576, 0.7852], ["O", "4a", 0.2111, 0.1268, 0.6984]], "relaxed_in": "r²SCAN", "starting_structure": "a calculated one from the Materials Project"}, "values": {"conductivity_W_per_m_K": 1.1, "conductivity_by_axis_W_per_m_K": {"a": 1.6, "b": 0.79, "c": 0.79}, "isotopically_pure_conductivity_W_per_m_K": 1.1, "conductivity_in_100_nm_grains_W_per_m_K": 1.0, "conductivity_by_axis_within_one_100_nm_grain_W_per_m_K": {"a": 1.5, "b": 0.76, "c": 0.76}, "frequency_below_which_heat_is_carried_in_100_nm_grains_cm-1": {"50%": 70, "90%": 736}, "percent_of_heat_by_the_lowest_three_branches_in_100_nm_grains": 42, "lattice_thermal_diffusivity_mm2_per_s": 0.52, "isochoric_heat_capacity_MJ_per_m3_K": 2.04, "heat_carriers": {"median_free_path_nm": null, "median_speed_km_per_s": 2.1, "median_lifetime_ps": null, "percent_of_heat_capacity_that_carries_half_the_heat": null}, "heat_carriers_along_the_best_direction": {"median_speed_km_per_s": 2.5, "median_lifetime_ps": null, "percent_of_heat_capacity_that_carries_half_the_heat": null}, "heat_carriers_along_the_worst_direction": {"median_speed_km_per_s": 1.1, "median_lifetime_ps": null, "percent_of_heat_capacity_that_carries_half_the_heat": null}, "frequency_below_which_heat_is_carried_cm-1": {"50%": 61, "90%": 726}, "percent_of_heat_by_frequency_cm-1": {"0 to 100": 59, "100 to 200": 6, "200 to 300": 5, "300 to 400": 5, "400 to 500": 3, "500 to 600": 0, "600 to 700": 6, "700 to 800": 10, "over 800": 5}, "percent_of_heat_by_branch": {"1": 13, "2": 18, "3": 15, "4": 3, "5": 2, "6": 2, "7 to 108": 47}, "modes_that_carry_the_most_heat": [{"branch": 2, "at": "q = (1/9, 0, 0)", "equivalent_wavevectors": 2, "frequency_cm-1": 18, "speed_km_per_s": 2.5, "lifetime_ps": null, "percent_of_heat": null}, {"branch": 3, "at": "q = (1/9, 0, 0)", "equivalent_wavevectors": 2, "frequency_cm-1": 29, "speed_km_per_s": 4.1, "lifetime_ps": null, "percent_of_heat": null}, {"branch": 1, "at": "q = (1/9, 0, 1/3)", "equivalent_wavevectors": 4, "frequency_cm-1": 28, "speed_km_per_s": 2.3, "lifetime_ps": null, "percent_of_heat": null}, {"branch": 3, "at": "q = (1/9, 1/5, 0)", "equivalent_wavevectors": 4, "frequency_cm-1": 39, "speed_km_per_s": 3.7, "lifetime_ps": null, "percent_of_heat": null}, {"branch": 2, "at": "q = (1/9, 1/5, 1/3)", "equivalent_wavevectors": 8, "frequency_cm-1": 35, "speed_km_per_s": 2.2, "lifetime_ps": null, "percent_of_heat": null}, {"branch": 3, "at": "q = (0, 1/5, 0)", "equivalent_wavevectors": 2, "frequency_cm-1": 28, "speed_km_per_s": 3.5, "lifetime_ps": null, "percent_of_heat": null}, {"branch": 1, "at": "q = (0, 0, 1/3)", "equivalent_wavevectors": 2, "frequency_cm-1": 23, "speed_km_per_s": 1.9, "lifetime_ps": null, "percent_of_heat": null}, {"branch": 2, "at": "q = (1/9, 1/5, 0)", "equivalent_wavevectors": 4, "frequency_cm-1": 26, "speed_km_per_s": 2.3, "lifetime_ps": null, "percent_of_heat": null}], "heat_capacity_weighted_anharmonic_linewidth_percent_of_frequency": 3.8, "cubic_forces_at_classical_thermal_displacements_percent_of_harmonic": 14, "four_phonon_percent_of_heat_carrying_phonons_scattering": 9, "tunnelling_percent_of_conductivity": 30}, "ground_state": {"method": "r²SCAN", "program": "dft", "energy_above_hull_meV_per_atom": 0, "magnetic_order": "none"}, "notes_on_the_results": {"notes": ["The isotopes' scattering is by Tamura's formula, with each atom's density of modes from our own sum over 9,259 wavevectors, in place of phono3py's widths.", "The four-phonon rates are our own sum of the golden rule. Beside the quartic constants, their amplitude has the cubic ones in second order, which cancel much of the quartic term where stiff bonds swing.", "Resonances, which the three-phonon rates already count, are subtracted from the four-phonon ones, and a rate that then falls below zero is set to zero.", "The conductivity along c may not be converged, since the mesh of phonons has no more wavevectors along c than the coarser one that checks it.", "In a piezoelectric crystal single modes' lifetimes are sensitive to the dynamical quadrupoles, which are left out. So the listed modes have no lifetimes or shares of the heat, and only the speed is given for the carriers.", "The conductivity would be 8% higher without four-phonon scattering, and 1% lower in the relaxation-time approximation.", "Our own correction for the longest sound waves, which phono3py's mesh samples poorly, gives 7% of the conductivity.", "The grains' walls are taken to scatter every phonon. The conductivity in grains includes 0.31 W/(m K) of tunnelling, which was calculated again with the walls' scattering added to the modes' widths. The values by axis within one grain include tunnelling.", "Tunnelling isn't calculated again for the mean values without four-phonon scattering and with one isotope of each element, but is held at 0.31 W/(m K).", "By the fitted force constants, the lowest optical mode at Γ is 37 cm⁻¹, with 64% of its kinetic energy on O (22% on O1 and 19% on O4) and 31% on V; and the lowest mode of the waves that double the cell, at q = (0, 0, 1/2), is 31 cm⁻¹, moving the atoms mostly along a, with 50% of its kinetic energy on O (14% on O1 and 14% on O4), 30% on V and 10% on K. Under 40 cm⁻¹ the fit can be off by tens of cm⁻¹, and can hide a weak instability. A mode can be low because its atoms are heavy, so these shares needn't show which atom is held most loosely.", "A separate calculation of its harmonic spectrum, by frozen waves, found no imaginary mode at its own wavevectors."]}, "run_times": {"this_property": ["Drawing of randomly displaced supercells: 4 s on 4 vCPUs (AMD EPYC).", "r²SCAN single point, 74 runs: from 8 s (108 atoms, 2 k-points) to 89 s (180 atoms, 4 k-points) on 16 vCPUs, summing to 36 min.", "r²SCAN DFPT permittivity and Born charges with their ground state (36 atoms, 36 k-points, further k-points of its own for the field's response): 1.8 min on 16 vCPUs (Intel Xeon).", "phono3py and our own script, phonon Boltzmann transport with three-phonon scattering and randomly sampled four-phonon processes, after a fit of force constants to given forces (36 atoms, 135 three-phonon q-points): 25 min on 16 vCPUs (Intel Xeon).", "Together these used 17 vCPU-hours."]}}